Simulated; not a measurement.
{"title": "On bare bixbyite Y₂O₃(111), ZrCl₄ converts the oxide: one Y atom leaves with Cl ligands, and the rest of the reagent stays", "sort": "conversion", "process": "A model of a step in thermal atomic layer etching. Materials and reagents are varied systematically, so this pair needn't be a known or workable etch.", "surface": "bare bixbyite Y₂O₃(111). The reacting atom is one of the top Y atoms, chosen for its low coordination. It starts with 5 O as neighbours.", "notation": "Each energy is that of its equation's right side less the left, so it's negative where energy is released. What isn't in square brackets is a gas.", "series": [{"series": "On oxides, ZrCl₄ converts the oxide: a metal atom leaves with Cl ligands, and the rest of the reagent stays", "what_changes": "the surface", "here": "bare bixbyite Y₂O₃(111)"}, {"series": "On the (111) face of a bixbyite oxide, ZrCl₄ converts the oxide: a metal atom leaves with Cl ligands, and the rest of the reagent stays", "what_changes": "the compound", "here": "Y₂O₃"}, {"series": "On bare bixbyite Y₂O₃(111), a reagent converts the oxide: one Y atom leaves with Cl ligands, and the rest of the reagent stays", "what_changes": "the reagent", "here": "ZrCl₄"}, {"series": "On bare bixbyite Y₂O₃(111), MCl₄ converts the oxide: one Y atom leaves with Cl ligands, and the rest of the reagent stays", "what_changes": "the central atom M", "here": "Zr"}], "method": {"slab": "The slab was cut from the bulk crystal, with 3 trilayers, of which the lowest is held. Its back is bare and relaxed. For this record DFT relaxed all but the 40 held atoms of the slab's 120 (Y₄₈O₇₂), in a periodic cell of 14.97 by 14.97 Å at 120° (1.94 nm²) that is 27.5 Å high.", "dft": "Plane-wave PAW DFT in our DFT code, with a cutoff of 570 eV (around which the plane waves fade out), the Γ point alone, Gaussian smearing of 0.02 eV and a dipole correction. Each gas is one molecule in a box, at the same cutoff. Structures were converged on r²SCAN+rVV10's own forces, to 0.03 eV/Å unless a doubt says otherwise, by our optimiser, in which a learned potential only chooses the next point. Each energy is then a single point with a search for lower electronic states, magnetic ones included. The values in HSE06-D3(BJ), rev-vdW-DF2, RPBE and ωB97M-V are such single points on r²SCAN+rVV10's structures, and not those methods' own minima or saddles. RPBE has no dispersion term, so can put a state that dispersion binds, as it does a large adsorbed molecule, far too high.", "search": "Each changed surface was searched with the potential PET-MAD-S 1.6, learned from r²SCAN without spin, with D3(BJ) added, in 432 relaxations from random starts, short hot dynamics, ligands placed anew and hops of anions. Only forms in which every ligand is whole and bonded to some metal atom or the new centre, and no other metal atom has moved by over 1.6 Å, were counted. Those counts include a deeper search, from new starts and with more moves of anions, for the surface with 1 Zr in place of its Y atom, and 1 Cl adsorbed. Molecules' shapes and spins were searched with the learned potential OrbMol-v2. DFT relaxed the lowest one or few of each, and its own lowest is given. A lower form may exist."}, "known_errors": ["This sort of step hasn't been checked against measurements on surfaces.", "A search with twice the effort and another seed led DFT to a form of one of the changed surfaces over 0.1 eV lower in 11 of 46 repeated cases (by up to 1.33 eV). Those repeats were made without any deeper search. On halides, slabs with 1.5 to 2.1 times the atoms changed 12 cases' energies by 0.076 eV on average (2.1% of their mean size), and by at most 0.22. VASP, on the same structures and where it found the same total moments, changed 26 cases' energies by 0.035 eV on average (1.3% of their mean size), and by at most 0.18. A finer k-mesh changed 24 cases' energies by 0.007 eV on average (0.2% of their mean size), and by at most 0.08.", "With two or more ligands on the atom, one search alone can miss a far lower form. ", "Molecules and crystals passed our check of the changes between like cases, against measured or tabulated enthalpies, which include the vibrations that these energies lack. r²SCAN+rVV10's mean errors, with their shares of the enthalpies' mean size, were 0.17 eV (5%) for 19 sublimations of halides, 0.10 eV (9%) for 13 gaseous dimers and adducts, 0.31 eV (33%) for 9 gas reactions that each exchange two to four F for Cl (half of it from InF₃ alone) and 0.33 eV (35%) for 4 reactions that form gaseous acetylacetonates. In the first two groups its values mostly lie above the enthalpies. On r²SCAN+rVV10's structures the four shares were 4, 8, 50 and 52% in HSE06-D3(BJ); 11, 10, 39 and 46% in rev-vdW-DF2; 43, 42, 41 and 53% in RPBE; 4, 5, 35 and 24% in ωB97M-V.", "Energies are electronic ones, extrapolated to no smearing, with no zero-point, thermal or entropy terms and no spin–orbit coupling. They hold for this slab and coverage, and the slab's size wasn't varied for this case.", "These are differences between minima. No barrier was calculated, nor any decomposition of the ligands, and each gas is the one written molecule, though some would condense or form larger ones.", "A conversion counts from the free reagent and the bare surface, so it includes the binding of all that stays. The merely adsorbed reagent may lie far lower, so a negative value doesn't show that the oxide is etched."], "values": [{"quantity": "energy of the conversion", "definition": "[the starting surface] + ZrCl₄ → [the surface with 1 Zr in place of its Y atom, and 1 Cl adsorbed] + YCl₃", "eV": {"r²SCAN+rVV10": -1.93, "HSE06-D3(BJ)": -2.02, "rev-vdW-DF2": -1.68, "RPBE": -1.56, "ωB97M-V": -2.2}, "agreement": "The 4 methods with dispersion agree on the sign, and span 0.52 eV, or 27% of r²SCAN+rVV10's value. RPBE, without dispersion, has the same sign as r²SCAN+rVV10."}], "states": {"about": "All of these are r²SCAN+rVV10's, unless a key names another method. An atom's number is its place in the cell, and a bonded neighbour is any atom within about 1.3 times the sum of the covalent radii. A slab's gap and edges are those of the whole thin slab at its k-points, surface states and underside included, so they aren't the material's own. Where a molecule has no bound empty level, its LUMO is a state of its box. The dipole is the whole cell's, and is positive where its positive end is on top. Numbers differ from state to state. Positions are those of the reacting atom, its ligands and their bonded neighbours, or of the atoms around a vacancy, with the vacuum along +z.", "each": [{"state": "the starting surface", "formula": "Y₄₈O₇₂", "bonded_neighbours_Å": {"Y106": "O115 2.18, O80 2.20, O111 2.24, O109 2.24, O88 2.40"}, "bonds_that_tie_it_to_the_surface_Å": {"Y106": [2.18, 2.2, 2.24, 2.24, 2.4]}, "bader_charges_e": {"Y106": 2.19}, "gap_eV": {"r²SCAN+rVV10": 3.51, "HSE06-D3(BJ)": 4.38}, "band_edges_from_the_vacuum_eV": {"r²SCAN+rVV10": {"highest_filled": -5.7, "lowest_empty": -2.19}, "HSE06-D3(BJ)": {"highest_filled": -6.37, "lowest_empty": -1.99}}, "dipole_e_Å": 0.0, "positions_Å": "O80 9.28 3.36 11.06; O88 9.46 0.75 12.39; Y106 9.36 3.00 13.22; O109 7.29 2.23 13.59; O111 9.39 5.20 13.59; O115 11.37 2.33 13.72"}, {"state": "ZrCl₄", "formula": "ZrCl₄", "bonded_neighbours_Å": {"Zr1": "Cl5 2.32, Cl2 2.32, Cl4 2.32, Cl3 2.32"}, "bader_charges_e": {"Zr1": 2.35, "Cl5": -0.59}}, {"state": "the surface with 1 Zr in place of its Y atom, and 1 Cl adsorbed", "formula": "Y₄₇ZrO₇₂Cl", "other_starts_relaxed_by_dft_lie_higher_by_eV": [0.11, 0.12, 0.12], "bonded_neighbours_Å": {"Zr120": "O114 2.01, O80 2.03, O108 2.05, O110 2.08, O88 2.23"}, "bonds_that_tie_it_to_the_surface_Å": {"Zr120": [2.01, 2.03, 2.05, 2.08, 2.23]}, "ligands'_bonds_to_metal_atoms_Å": ["Cl: Cl121–Y97 3.01, Cl121–Y99 2.85, Cl121–Y103 2.89"], "bader_charges_e": {"Zr120": 2.58, "Cl121": -0.82}, "gap_eV": {"r²SCAN+rVV10": 3.55, "HSE06-D3(BJ)": 4.41}, "band_edges_from_the_vacuum_eV": {"r²SCAN+rVV10": {"highest_filled": -6.01, "lowest_empty": -2.45}, "HSE06-D3(BJ)": {"highest_filled": -6.67, "lowest_empty": -2.26}}, "dipole_e_Å": -0.34, "positions_Å": "O80 9.28 3.37 11.07; O88 9.50 0.88 12.30; Y97 9.67 -3.32 12.88; Y99 7.52 -0.02 13.08; Y103 11.47 0.13 13.26; O108 7.48 2.31 13.55; O110 9.37 5.02 13.46; O114 11.21 2.45 13.65; Zr120 9.36 2.97 13.06; Cl121 9.43 -1.10 14.90"}, {"state": "YCl₃", "formula": "YCl₃", "bonded_neighbours_Å": {"Y1": "Cl3 2.44, Cl4 2.44, Cl2 2.44"}, "bader_charges_e": {"Y1": 2.15, "Cl2": -0.72, "Cl3": -0.72, "Cl4": -0.72}, "homo_lumo_gap_eV": {"r²SCAN+rVV10": 4.84, "HSE06-D3(BJ)": 5.5}, "positions_Å": "Y1 7.62 8.11 7.67; Cl2 9.96 8.35 7.01; Cl3 6.05 7.00 6.18; Cl4 6.86 9.00 9.81"}]}, "run_times": ["r²SCAN+rVV10 relaxation in our DFT code, with the learned potential PET-MAD choosing the steps, 5 runs (120 to 121 atoms): 50 to 161 s each on 16 vCPUs (AMD EPYC, Intel Xeon).", "r²SCAN+rVV10 single point in our DFT code, with a search for lower electronic states, 5 runs (120 to 121 atoms): 195 to 318 s each on 16 vCPUs (AMD EPYC, Intel Xeon).", "search for low forms with the learned potential PET-MAD and D3(BJ), 4 runs (121 to 122 atoms): 1,418 to 3,117 s each on 16 vCPUs (AMD EPYC).", "search for low forms with the learned potential PET-MAD and D3(BJ) (120 atoms): 2,345 s on 32 vCPUs (AMD EPYC).", "rev-vdW-DF2 single point in our DFT code, with a search for lower electronic states, 2 runs (120 to 121 atoms): 75 to 145 s each on 16 vCPUs (AMD EPYC, Intel Xeon).", "RPBE single point in our DFT code, with a search for lower electronic states, 2 runs (120 to 121 atoms): 60 to 91 s each on 16 vCPUs (AMD EPYC, Intel Xeon 6975P-C).", "HSE06-D3(BJ) single point in our DFT code, with a search for lower electronic states (120 atoms): 18 s on one H200.", "ωB97M-V single point in our DFT code, with a search for lower electronic states (120 atoms): 44 s on one H200.", "search for a molecule's low forms with the learned potential OrbMol-v2, 2 runs (4 to 5 atoms): 11 to 20 s each on 8 vCPUs (AMD EPYC, Intel Xeon).", "r²SCAN+rVV10 relaxation of a molecule in our DFT code, with the learned potential OrbMol-v2 choosing the steps, 2 runs (4 to 5 atoms): 17 s each on 16 vCPUs (AMD EPYC).", "r²SCAN+rVV10 single point of a molecule in our DFT code, with a search for lower electronic states, 2 runs (4 to 5 atoms): 36 to 63 s each on 8 vCPUs (AMD EPYC, Intel Xeon).", "rev-vdW-DF2 single point of a molecule in our DFT code, with a search for lower electronic states, 2 runs (4 to 5 atoms): 20 to 49 s each on 8 vCPUs (AMD EPYC).", "RPBE single point of a molecule in our DFT code, with a search for lower electronic states, 2 runs (4 to 5 atoms): 10 to 13 s each on 8 vCPUs (AMD EPYC, Intel Xeon).", "HSE06-D3(BJ) single point of a molecule in our DFT code, with a search for lower electronic states (5 atoms): 12 s on one H200.", "ωB97M-V single point of a molecule in our DFT code, with a search for lower electronic states (5 atoms): 21 s on one H100.", "HSE06-D3(BJ) single point in our DFT code, with a search for lower electronic states (121 atoms): 23 s on one H100.", "ωB97M-V single point in our DFT code, with a search for lower electronic states (121 atoms): 3,306 s on 16 vCPUs (Intel Xeon).", "HSE06-D3(BJ) single point of a molecule in our DFT code, with a search for lower electronic states (4 atoms): 29 s on 8 vCPUs (Intel Xeon).", "ωB97M-V single point of a molecule in our DFT code, with a search for lower electronic states (4 atoms): 134 s on 8 vCPUs (AMD EPYC)."]}